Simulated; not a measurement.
{"material": "amorphous Ni₅₀Mo₃₂W₁₈", "nominal_atomic_percent": {"Mo": 32.0, "Ni": 50.0, "W": 18.0}, "how_its_cells_were_made": "The learned potential PET-MAD-S 1.6 cooled 6 melts of about 100 atoms (starting temperature 2000 to 2300 K) at 16 to 140 K/ps, with its pressure corrected to DFT's, to 45% of their starting temperature, and then to 300 K in a few ps. VASP, in r²SCAN at one k-point, without spin, then relaxed each glass's atoms and volume at 0 K. So fast a quench leaves more disorder than a real glass has, and the composition may really crystallise or unmix.", "cell": "Number 4 of 6. One cell's values scatter about the glass's.", "atoms_in_the_cell": {"Mo": 32, "Ni": 50, "W": 18}, "structure": {"method": "A learned potential's quench, relaxed in r²SCAN by VASP.", "cubic_cell_side_angstrom": 10.99, "positions_angstrom": {"Mo": [[2.63, 3.82, 0.23], [3.97, 5.7, 1.97], [9.52, 2.26, 0.59], [1.26, 7.95, 3.25], [1.02, 6.05, 9.94], [8.63, 8.7, 0.36], [9.19, 7.17, 8.57], [4.48, 4.69, 4.24], [10.28, 4.03, 4.8], [8.88, 2.54, 8.81], [2.91, 9.68, 4.45], [4.22, 3.12, 6.43], [6.06, 7.2, 3.8], [0.54, 9.74, 5.72], [4.53, 3.31, 9.41], [8.65, 1.94, 6.09], [7.04, 10.0, 5.82], [0.81, 0.08, 3.53], [0.53, 5.59, 7.02], [0.37, 8.24, 0.5], [7.34, 3.45, 4.55], [5.96, 0.37, 1.4], [6.47, 3.05, 7.53], [0.45, 8.08, 7.88], [9.82, 4.9, 9.5], [1.26, 1.74, 1.08], [0.21, 4.06, 1.63], [2.38, 4.28, 8.31], [4.35, 8.84, 2.53], [4.72, 7.63, 6.46], [3.63, 6.02, 10.31], [2.9, 9.18, 7.23]], "Ni": [[8.01, 9.36, 8.57], [1.02, 2.55, 3.58], [10.32, 9.59, 9.57], [10.35, 6.18, 3.04], [3.51, 10.56, 9.08], [2.02, 9.86, 1.76], [3.67, 1.37, 10.79], [8.25, 8.31, 4.49], [9.34, 10.64, 4.83], [2.0, 8.62, 9.68], [8.95, 4.24, 2.62], [8.24, 5.87, 4.43], [9.27, 8.92, 6.57], [5.78, 5.02, 10.97], [7.77, 6.52, 10.87], [9.96, 6.24, 0.71], [4.3, 8.26, 9.62], [8.16, 4.31, 0.37], [8.38, 0.11, 1.87], [4.5, 10.64, 6.06], [3.17, 5.5, 6.17], [7.4, 0.82, 3.88], [10.93, 3.02, 7.52], [7.44, 7.41, 6.71], [1.72, 10.76, 10.59], [2.92, 7.85, 0.8], [2.98, 3.34, 2.71], [8.17, 7.12, 2.28], [5.65, 0.53, 9.85], [0.06, 1.42, 5.57], [3.55, 7.1, 4.2], [7.18, 0.64, 7.89], [4.94, 3.07, 1.19], [6.39, 7.37, 9.04], [2.74, 6.86, 8.08], [2.27, 0.71, 6.55], [5.3, 10.67, 3.88], [4.61, 1.16, 7.84], [0.53, 3.26, 10.0], [7.0, 9.29, 2.55], [4.84, 5.46, 8.04], [1.82, 7.47, 5.72], [6.06, 1.37, 5.76], [10.82, 1.04, 9.66], [3.18, 1.41, 4.55], [1.49, 6.07, 1.5], [1.08, 10.54, 8.23], [7.32, 2.5, 2.0], [4.06, 9.97, 0.31], [6.39, 9.43, 10.51]], "W": [[8.3, 0.2, 10.22], [7.24, 5.09, 8.91], [3.5, 0.8, 2.2], [9.93, 9.08, 2.94], [10.57, 10.73, 0.89], [9.66, 1.79, 3.23], [9.73, 0.16, 7.57], [6.6, 5.0, 2.36], [1.59, 5.36, 4.13], [6.77, 2.54, 10.47], [5.79, 7.53, 0.89], [1.79, 3.25, 5.77], [2.18, 1.75, 8.8], [5.29, 2.25, 3.52], [6.23, 5.39, 5.96], [8.8, 4.78, 6.82], [5.65, 9.6, 8.01], [10.28, 7.04, 5.37]]}}, "density": {"method": "The volume that VASP's r²SCAN gave after the learned potential's quench.", "known_error": "Against 31 measured amorphous metals it was 3% high on average, and its root-mean-square error in a change was 9%.", "g_per_cm3": 11.7}, "resistivity": {"method": "Calculated by the Kubo–Greenwood formula, in r²SCAN without spin, by our plane-wave PAW DFT code, at 500 eV on a shifted 3×3×3 mesh. The formula's delta function is broadened to a half-width of 0.1 eV at 1/e of its height. The conductivity is averaged over the axes. The structure is VASP's relaxed one, with no thermal motion, so the temperature enters only by the Fermi function. Spin–orbit coupling, localisation beyond the cell, and a real sample's impurities, voids and surfaces are left out.", "known_error": "It narrowly missed our bar on 93 measured amorphous metals with under 40% of Mn, Fe and Co. It was about 10% low on average, and the root-mean-square error of the logarithm was 26% (32% among films), against 53% for one constant. By a split made afterwards, the 71 that are based on transition metals give 21% against 28%, with 83% of clearly different pairs in the right order, where our bar is 85%. All ten that measure over 300 µΩ cm came out at 0.4 to 0.7 of that. Only one of the 93 held nitrogen, and none was a boride or phosphide of an early transition metal.", "cautions": ["Some of these results are doubtful; see the notes after them."], "at_300_k_microohm_cm": 127.0, "at_other_broadenings_microohm_cm": {"0.05 eV": 128.0, "0.2 eV": 124.0, "0.4 eV": 118.0}, "notes_on_the_results": {"cautions": ["In this cell, Bragg reflections are stronger than in most of our glasses, and such partial order can lower the resistivity.", "Among the checked alloys that were calculated at 100 to 200 µΩ cm, one constant did as well as this method (22%), so a small difference from another such alloy may not be real."]}}, "density_of_states": {"method": "Our sums over the same levels, in r²SCAN without spin, by our plane-wave PAW DFT code, each broadened by exp(−x²/s²) with s = 0.15 eV, and counting both spins.", "known_error": "It wasn't checked against measurements. A measured Sommerfeld coefficient is larger than the bare one, by the electrons' coupling to vibrations and spins.", "at_the_fermi_level_per_ev_and_atom": 0.88}, "run_times": ["r²SCAN ground state and Kubo–Greenwood sums in our DFT code (100 atoms): 303 s on 16 vCPUs (AMD EPYC)."]}